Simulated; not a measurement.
{"reaction": "V(tBu)4 → V(tBu)3 + tBu", "what": "Loss of tBu from tetrakis(tert-butyl)vanadium as a radical, in the gas", "ligands": {"tBu": "tert-butyl"}, "about": "Each species is calculated as one uncharged molecule in vacuum, in its lowest form found, whatever its form in a real solid, liquid or vapour. Molecules are chosen to fill series, and some have never been made.", "series": ["Loss of tBu from M(tBu)4 as a radical, in the gas", "Loss of X from VX4 as a radical, in the gas"], "method": {"program": "The DFT code, in Gaussian basis sets, with all electrons and scalar relativity (X2C).", "structures": "Shapes, conformers and spins were searched with the learned potential OrbMol-v2. The lowest few of each spin were then relaxed in PBE0-D3(BJ), which also gave the harmonic vibrations. That used x2c-TZVPPall on C and H, and the energies' basis on other atoms.", "energies": "Single points on those structures, each with a search for lower electronic states, in x2c-TZVPPall (quadruple zeta from K on) with added diffuse functions, and with no counterpoise correction. Open shells are unrestricted, and so is a singlet where that lowers it. Each species has the spin that is lowest in ωB97M-V, which is the main method. ωB97M(2) is a double hybrid. Its second-order term can fail badly for a partly filled d shell, above all in the first row.", "thermal_terms": "An ideal gas at 1 bar, of rigid rotors with PBE0-D3(BJ)'s unscaled harmonic vibrations. The entropy of modes under about 100 cm⁻¹ is damped by Grimme's formula. Only one conformer counts, so entropies and free energies of floppy molecules are rough. All the methods share these terms, and the spin–orbit shift.", "charges_and_bond_orders": "Intrinsic charges and spin populations come from the DFT code's own form of intrinsic atomic orbitals, and bond orders are Wiberg–Mayer indices in similar orbitals.", "spin_orbit_coupling": "Only degenerate radicals' first-order lowering is counted, from their PBE0 orbitals, or for a free atom from the DFT code's built-in PBE atom."}, "check_against_measurements": "On 30 measured transition metals' bond enthalpies (nearly all to F, Cl or methyl, and none of them to Zr or Hf), ωB97M-V is off by a mean of 18 kJ/mol (4.8%), and passes the marks that were set beforehand. Its changes between like molecules are 23% off, and 47 of the 49 clear ones have the right sign. The other methods' mean errors are PBE0-D3(BJ) 3.7%, r²SCAN-D4 6.2%, ωB97M(2) 5.3%, CCSD(T) 3.8% on 25. CCSD(T)'s leaves out 1 case with a free Cu atom or opposed spins, withheld by a rule made after this check showed that such values can be far off.", "check_of_the_search": "Of 139 random reactions that were searched again, with 2.5 times the effort and other random starts, 0 of 263 species and 2 of 32 saddles came out over 4 kJ/mol lower. The largest fall in a barrier was 41 kJ/mol (13%). The reaction enthalpies moved by a mean of 0.1 kJ/mol (0.04%). That leaves out 1 whose repeat hadn't ended.", "products_less_reactants": {"enthalpy_at_298_K_kJ_per_mol": {"ωB97M-V": 140.3, "PBE0-D3(BJ)": 127.8, "r²SCAN-D4": 129.2, "ωB97M(2)": 161.6}, "agreement": "The 4 values agree on its sign. They span 34 kJ/mol, or 24% of ωB97M-V's.", "its_parts_kJ_per_mol": {"ωB97M-V electronic energy": 157.2, "spin–orbit shift": 0.0, "PBE0-D3(BJ) zero-point energy": -21.4, "heating to 298 K": 4.5}, "PBE0-D3(BJ)_entropy_at_298_K_J_per_mol_K": 238, "ωB97M-V_Gibbs_energy_at_1_bar_kJ_per_mol": {"298 K": 69, "500 K": 24, "700 K": -19}, "D3(BJ)_dispersion's_part_of_PBE0's_value_kJ_per_mol": 43.8}, "the_broken_bond_in_PBE0-D3(BJ)": {"ligand": "tBu", "distances_Å": {"V–C": 2.085}, "bond_order": 0.78, "relaxed_force_constant_N_per_m": 153, "ligand's_intrinsic_charge_e": -0.31, "ligand's_Bader_charge_e": -0.41, "electronic_energy_to_part_the_unrelaxed_fragments_kJ_per_mol": 233, "their_relaxation_afterwards_kJ_per_mol": {"the rest": -44, "the ligand": -44}}, "ceilings_on_the_rate": {"method": "A rough ceiling, as no path was searched: the equilibrium constant, times the rate at which the two products would rejoin if every collision of hard spheres 5 Å across did so, and at most kT/h. A barrier to rejoining, a change of spin or the need to line up makes the real rate lower, perhaps by powers of ten. It's the forward rate alone, in the high-pressure limit, so a small molecule at a reactor's pressure can be far slower, and a surface far faster. The rates aren't checked against measurements, and an error of 10 kJ/mol changes one 8-fold at 300 °C. The methods share their entropies, whose error can be tenfold too, and isn't in the spread.", "200 °C": {"log10_of_the_rate_per_s": {"ωB97M-V": 6.4, "PBE0-D3(BJ)": 7.8, "r²SCAN-D4": 7.7, "ωB97M(2)": 4.1}, "spread_across_methods_in_powers_of_ten": 3.7, "in_ωB97M-V": {"set_by": "the products' parting", "ΔH_kJ_per_mol": 139, "log10_of_the_prefactor_of_exp(−ΔH/RT)_per_s": 21.7}}, "300 °C": {"log10_of_the_rate_per_s": {"ωB97M-V": 9.0, "PBE0-D3(BJ)": 10.1, "r²SCAN-D4": 10.0, "ωB97M(2)": 7.0}, "spread_across_methods_in_powers_of_ten": 3.1, "in_ωB97M-V": {"set_by": "the products' parting", "ΔH_kJ_per_mol": 137, "log10_of_the_prefactor_of_exp(−ΔH/RT)_per_s": 21.5}}, "400 °C": {"log10_of_the_rate_per_s": {"ωB97M-V": 10.7, "PBE0-D3(BJ)": 11.7, "r²SCAN-D4": 11.6, "ωB97M(2)": 9.1}, "spread_across_methods_in_powers_of_ten": 2.6, "in_ωB97M-V": {"set_by": "the products' parting", "ΔH_kJ_per_mol": 136, "log10_of_the_prefactor_of_exp(−ΔH/RT)_per_s": 21.3}}}, "species": [{"species": "V(tBu)4", "name": "tetrakis(tert-butyl)vanadium", "formula": "C16H36V", "spin": "doublet", "⟨S²⟩_in_ωB97M-V": 0.785, "starts_relaxed": {"by the learned potential": 32, "by DFT, until clearly higher": 1}, "in_PBE0-D3(BJ)": {"bonds_to_the_centre": [{"ligand": "tBu", "count": 4, "distances_Å": {"V–C": 2.085}, "bond_order": 0.78, "relaxed_force_constant_N_per_m": 153, "ligand's_intrinsic_charge_e": -0.31}], "angles_degrees": {"C–V–C": [106, 111, 112]}, "centre's_charge_e": {"intrinsic": 1.22, "Bader": 1.64}, "centre's_intrinsic_spin_population": 1.28, "dipole_moment_D": 0.0, "highest_filled_level_eV": -6.13, "orbital_gap_eV": 4.21, "zero_point_energy_kJ_per_mol": 1269.2, "entropy_at_298_K_J_per_mol_K": 675, "strongest_harmonic_infrared_bands_[cm⁻¹,km/mol]": [[813, 70], [1178, 67], [2997, 930], [3089, 181], [3132, 94]], "atoms_Å": "V 0.000 0.000 0.000; C -0.325 -2.134 2.105; C -0.766 -0.706 1.806; C -0.364 0.189 2.973; C -2.288 -0.682 1.682; H -0.848 -2.500 3.000; H -0.556 -2.829 1.296; H 0.743 -2.204 2.314; H 0.717 0.267 3.097; H -0.768 1.198 2.880; H -0.764 -0.225 3.909; H -2.682 0.301 1.420; H -2.664 -1.401 0.955; H -2.731 -0.952 2.651; C -1.629 2.503 0.303; C -0.241 2.065 -0.151; C -0.002 2.575 -1.567; C 0.792 2.702 0.776; H -1.809 2.282 1.356; H -1.728 3.591 0.188; H -2.431 2.047 -0.280; H 0.966 2.274 -1.970; H -0.022 3.674 -1.570; H -0.774 2.245 -2.264; H 1.816 2.546 0.438; H 0.719 2.350 1.807; H 0.631 3.789 0.801; C 2.683 0.287 -1.118; C 2.013 -0.541 -0.023; C 2.708 -0.248 1.301; C 2.194 -2.017 -0.359; H 2.714 1.351 -0.884; H 2.211 0.170 -2.095; H 3.725 -0.042 -1.230; H 2.352 -0.888 2.109; H 2.596 0.790 1.620; H 3.786 -0.436 1.200; H 1.833 -2.262 -1.359; H 3.263 -2.271 -0.339; H 1.697 -2.679 0.352; C -1.187 -2.307 -1.341; C -1.007 -0.819 -1.632; C -0.200 -0.675 -2.917; C -2.381 -0.194 -1.839; H -1.867 -2.496 -0.509; H -1.625 -2.795 -2.223; H -0.248 -2.822 -1.132; H 0.745 -1.219 -2.878; H -0.770 -1.095 -3.758; H 0.017 0.364 -3.169; H -3.006 -0.236 -0.945; H -2.917 -0.738 -2.629; H -2.321 0.847 -2.159"}}, {"species": "V(tBu)3", "name": "tris(tert-butyl)vanadium", "formula": "C12H27V", "spin": "triplet", "⟨S²⟩_in_ωB97M-V": 2.051, "spins_tried": ["singlet", "triplet"], "electronic_energies_of_other_low_spins_over_this_one_kJ_per_mol": {"broken-symmetry singlet (a mixture of spins, with ⟨S²⟩ = 1.00 in ωB97M-V)": {"ωB97M-V": 45.7, "PBE0-D3(BJ)": 45.5, "r²SCAN-D4": 45.3, "ωB97M(2)": 41.3}}, "starts_relaxed": {"by the learned potential": 38, "by DFT, until clearly higher": 2}, "in_PBE0-D3(BJ)": {"bonds_to_the_centre": [{"ligand": "tBu", "count": 2, "distances_Å": {"V–C": 2.045}, "bond_order": 0.74, "relaxed_force_constant_N_per_m": 183, "ligand's_intrinsic_charge_e": -0.31}, {"ligand": "tBu", "count": 1, "distances_Å": {"V–C": 2.113}, "bond_order": 0.72, "relaxed_force_constant_N_per_m": 150, "ligand's_intrinsic_charge_e": -0.41}], "angles_degrees": {"C–V–C": [118, 124]}, "centre's_charge_e": {"intrinsic": 1.03, "Bader": 1.42}, "centre's_intrinsic_spin_population": 2.27, "dipole_moment_D": 1.13, "highest_filled_level_eV": -5.45, "orbital_gap_eV": 4.77, "zero_point_energy_kJ_per_mol": 941.8, "entropy_at_298_K_J_per_mol_K": 600, "strongest_harmonic_infrared_bands_[cm⁻¹,km/mol]": [[2703, 64], [2974, 350], [2981, 381], [3040, 86], [3057, 100]], "atoms_Å": "V 0.000 0.000 0.000; C -1.036 1.230 1.757; C 0.331 1.613 1.213; C 1.463 1.202 2.136; C 0.434 3.072 0.836; H -1.395 0.215 1.414; H -1.817 1.921 1.437; H -1.079 1.122 2.846; H 2.431 1.476 1.709; H 1.383 1.697 3.115; H 1.486 0.128 2.336; H -0.395 3.395 0.204; H 1.363 3.277 0.298; H 0.432 3.719 1.726; C -1.793 -0.648 -2.578; C -0.695 0.139 -1.910; C 0.712 -0.306 -2.278; C -0.853 1.633 -2.126; H -1.810 -0.483 -3.666; H -1.690 -1.722 -2.415; H -2.773 -0.350 -2.197; H 1.175 0.290 -3.071; H 1.451 -0.180 -1.433; H 0.770 -1.359 -2.551; H -0.080 2.216 -1.616; H -1.824 1.989 -1.773; H -0.776 1.889 -3.193; C -0.201 -2.116 2.241; C 0.314 -1.922 0.822; C 1.789 -2.298 0.763; C -0.474 -2.848 -0.100; H -0.039 -3.153 2.575; H 0.299 -1.471 2.968; H -1.276 -1.926 2.319; H 2.406 -1.671 1.413; H 1.945 -3.339 1.087; H 2.197 -2.222 -0.250; H -1.542 -2.609 -0.120; H -0.110 -2.829 -1.130; H -0.388 -3.891 0.241"}}, {"species": "tBu", "name": "tert-butyl radical", "formula": "C4H9", "smiles": "C[C](C)C", "spin": "doublet", "⟨S²⟩_in_ωB97M-V": 0.754}], "run_times": ["search over shapes, conformers and spins, with the learned potential OrbMol-v2, 3 runs (13 to 53 atoms): 9 to 262 s each on 4 vCPUs (AMD EPYC, Intel Xeon).", "PBE0-D3(BJ) relaxations and vibrations, in the DFT code (53 atoms): 987 s on 32 vCPUs (AMD EPYC).", "single points in four functionals, with PBE0's charges and bond orders, in the DFT code (53 atoms): 1,075 s on 32 vCPUs (AMD EPYC).", "PBE0-D3(BJ) relaxations and vibrations, in the DFT code (40 atoms): 2,313 s on 16 vCPUs (AMD EPYC).", "single points in four functionals, with PBE0's charges and bond orders, in the DFT code, 2 runs (40 atoms): 706 to 1,503 s each on 16 vCPUs (AMD EPYC).", "PBE0-D3(BJ) relaxations and vibrations, in the DFT code (13 atoms): 42 s on 4 vCPUs (AMD EPYC).", "single points in four functionals, with PBE0's charges and bond orders, in the DFT code (13 atoms): 39 s on 4 vCPUs (AMD EPYC).", "PBE0-D3(BJ) single points of the two unrelaxed fragments, in the DFT code (40 atoms): 59 s on 16 vCPUs (AMD EPYC)."]}